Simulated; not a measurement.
{"formula": "TlTi2Cl8", "space_group": "P-1", "property": "magnetic ground state among collinear orders", "method": {"name": "r²SCAN+U+rVV10 (U = 1.4 eV on Ti)", "program": "dft", "known_error": "On oxides and halides with a U in our tests, it told rightly whether a magnet has a net moment or is an antiferromagnet in 158 of 184, missed measured ordered moments by 0.3 μB on average, and gave an order to 10 of 11 that really have none. Its competing phases and elements may have used any of our builds. Put on one zero, their energies agreed within 0.13 meV per atom in nine of ten, but about one magnetic run in fifty ended in another state."}, "notes": ["The moments are spins alone, and a site's is that within a sphere whose radius is about 0.4 of its atom's shortest bond.", "The values with spin–orbit coupling rest on a further run, with no atom moved and the spins started along c. All the others leave it out.", "The polarisation is averaged over about 0.1 eV.", "A U can give moments to a compound with one d electron that really has none, as it does the metal SrVO₃, and VO₂, whose ions really pair.", "With a U, an order of the d orbitals can distort a crystal far more than it really does."], "caution": "Some of these results are doubtful; see the notes after them.", "structure": {"cell": {"a": 6.307, "b": 6.366, "c": 8.771, "alpha": 90.06, "beta": 91.12, "gamma": 118.96}, "sites": [["Tl", "1a", 0, 0, 0], ["Ti", "2i", 0.3362, 0.6702, 0.2584], ["Cl", "2i", 0.002, 0.6785, 0.3235], ["Cl", "2i", 0.3151, 0.3225, 0.3208], ["Cl", "2i", 0.324, 0.003, 0.6736], ["Cl", "2i", 0.3351, 0.6735, 0.0023]], "relaxed_in": "r²SCAN+U+rVV10 (U = 1.4 eV on Ti)", "starting_structure": "a calculated one from the Alexandria database"}, "values": {"magnetic_order": "ferromagnetic", "kind_of_order_is_decided_in_this_method": false, "net_moment_μB_per_formula_unit": 1.0, "magnetisation_T": 0.038, "site_moments_μB": {"Ti": 0.43}, "spin_polarisation_at_fermi_level_percent": 100, "whole_band_gap_of_the_insulating_spin_eV": 4.14, "with_spin_orbit": {"sizes_of_spin_moments_μB": {"Ti": 0.43}, "net_spin_moment_μB_per_formula_unit": 1.0}, "without_it_on_the_same_k_points": {"sizes_of_spin_moments_μB": {"Ti": 0.43}, "net_spin_moment_μB_per_formula_unit": 1.0}, "list_of_orders": [{"order": "parallel spins", "energy_meV_per_magnetic_atom": 0}, {"order": "spins opposed in all of the Ti–Ti pairs at 5.57 Å, all at 5.70 Å and none at 5.79 Å", "energy_meV_per_magnetic_atom": 1.0}, {"order": "spins opposed in half of the Ti–Ti pairs at 5.57 Å, none at 5.70 Å and all at 5.79 Å", "energy_meV_per_magnetic_atom": 2.0}, {"order": "spins opposed in all of the Ti–Ti pairs at 5.57 Å, none at 5.70 Å and all at 5.79 Å", "energy_meV_per_magnetic_atom": 5.5}]}, "ground_state": {"method": "r²SCAN+U+rVV10", "program": "dft", "energy_above_hull_meV_per_atom": 132}, "notes_on_the_results": {"notes": ["By their coarse meshes of k-points, the list's energies can be several meV off.", "The crystal's relaxation began in space group P-3m1 with 11 atoms in the primitive cell, and didn't keep that symmetry.", "The magnetic order is undecided, since the lowest states are too close to rank with confidence. One of them has opposed spins and no net moment, and the values are for another.", "This is the lowest state found from 36 collinear starts. The list's distances and energies, per Ti, are from rougher runs with fewer k-points, on one structure close to the final one. The list leaves out further states, from +6.0 up.", "Parallel spins gain 78 meV per Ti by a distortion that changes the crystal's symmetry, to which an opposed order led.", "The electrons with a U may settle in several states, and this is the lowest that a search found in this cell. The orbitals with a U have less symmetry than the starting structure, and the atoms were free to follow. A run that starts from free atoms' orbitals, with high parallel spins, ends instead in another metallic state. Before DFT's relaxation, which may have begun from a structure that a learned potential had relaxed, that lies 18 meV per atom above the lowest state that a search of the orbitals finds.", "The ground state's Fermi level lies about 0.1 eV above a gap of about 2.8 eV, with 1 electron between them for every 11 atoms, and less than 0.1 eV below a gap of about 0.7 eV, with 1 hole between them for every 11 atoms. It is a half-metal, with its gap in the minority spin.", "The crystal comes out as a metal with its U, which suits insulators: a U favours moments, and an order of charges or orbitals that would open a gap can be missed."]}}